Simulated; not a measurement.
{"formula": "PtS2", "space_group": "P-3m1", "property": "Seebeck coefficient against doping and temperature", "of": {"carriers": "holes"}, "method": {"name": "Boltzmann equation at a constant relaxation time, on HSE06's bands with spin–orbit coupling, as our own script fitted them to its levels and r²SCAN's", "program": "The DFT code and BoltzTraP2 26.3.1", "known_error": "In our tests on 16 doped crystals with gaps under 1 eV in r²SCAN, it missed 66 measured coefficients by 20 μV/K in the median, and nine in ten by under 70."}, "notes": ["Each mass is that of one parabolic band with as many holes and the same conductivity or Seebeck coefficient.", "The values without an axis are for grains of all orientations side by side.", "While one sign of carrier conducts, the coefficient depends on how the relaxation time changes with energy, and not on its length. The second set of values has scattering in proportion to the density of states, which in doped crystals missed measurements by more, nearly always falling short, and sometimes had the wrong sign.", "Doping only moves the Fermi level in the static crystal's bands, which is crude at 10²¹ per cm³. Phonon drag and polarons are left out, and whether the crystal can be so doped or so heated isn't calculated."], "caution": "Some of these results are doubtful; see the notes after them.", "structure": {"cell": {"a": 3.552, "c": 5.128}, "sites": [["Pt", "1a", 0, 0, 0], ["S", "2d", "1/3", "2/3", 0.2391]], "relaxed_in": "r²SCAN+rVV10", "starting_structure": "a calculated one from the Open Quantum Materials Database"}, "values": {"net_doping_per_cm3": [1e+18, 1e+19, 1e+20, 1e+21], "seebeck_coefficient_microvolt_per_K": {"300 K": [593, 396, 208, 55], "600 K": [678, 480, 284, 104], "900 K": [699, 527, 330, 145]}, "seebeck_coefficient_with_scattering_by_density_of_states_microvolt_per_K": {"300 K": [543, 347, 167, 40], "600 K": [638, 440, 247, 75], "900 K": [663, 486, 290, 106]}, "seebeck_coefficient_by_axis_microvolt_per_K": {"a": {"300 K": [635, 437, 240, 62], "600 K": [704, 505, 306, 116], "900 K": [716, 548, 350, 160]}, "c": {"300 K": [563, 366, 181, 43], "600 K": [648, 450, 255, 82], "900 K": [673, 494, 298, 114]}}, "conductivity_over_relaxation_time_1e18_per_ohm_m_s": {"300 K": [0.029, 0.29, 3.0, 33], "600 K": [0.031, 0.31, 3.1, 32], "900 K": [0.032, 0.32, 3.2, 31]}, "conductivity_over_relaxation_time_by_axis_1e18_per_ohm_m_s": {"a": {"300 K": [0.018, 0.18, 2.1, 31], "600 K": [0.025, 0.25, 2.6, 31], "900 K": [0.029, 0.28, 2.9, 32]}, "c": {"300 K": [0.052, 0.51, 4.8, 37], "600 K": [0.043, 0.43, 4.2, 34], "900 K": [0.039, 0.38, 3.7, 31]}}, "undoped_seebeck_coefficient_microvolt_per_K": {"600 K": -439, "900 K": -272}, "undoped_seebeck_coefficient_with_scattering_by_density_of_states_microvolt_per_K": {"600 K": -495, "900 K": -159}, "undoped_seebeck_coefficient_by_axis_microvolt_per_K": {"a": {"600 K": -583, "900 K": -332}, "c": {"600 K": -175, "900 K": -155}}, "undoped_conductivity_over_relaxation_time_1e18_per_ohm_m_s": {"600 K": 5.9e-05, "900 K": 0.0077}, "undoped_conductivity_over_relaxation_time_by_axis_1e18_per_ohm_m_s": {"a": {"600 K": 5.7e-05, "900 K": 0.0076}, "c": {"600 K": 6.3e-05, "900 K": 0.0078}}, "undoped_carriers_of_each_sign_per_cm3": {"600 K": 640000000000000.0, "900 K": 9e+16}, "fermi_level_below_the_valence_band_top_eV": {"300 K": [-0.11, -0.05, 0.02, 0.18], "600 K": [-0.27, -0.15, -0.03, 0.17], "900 K": [-0.46, -0.28, -0.09, 0.15]}, "conductivity_mass_in_electron_masses": {"300 K": [0.97, 0.96, 0.94, 0.86], "600 K": [0.9, 0.9, 0.9, 0.88], "900 K": [0.89, 0.89, 0.89, 0.9]}, "seebeck_mass_in_electron_masses": {"300 K": [2.2, 2.2, 2.2, 1.9], "600 K": [2.1, 2.1, 2.1, 1.9], "900 K": [2.0, 2.0, 2.0, 1.9]}, "highest_power_factor_over_relaxation_time_1e10_W_per_m_K2_s": {"300 K": 16, "600 K": 38, "900 K": 66}, "doping_at_that_power_factor_per_cm3": {"300 K": 3e+20, "600 K": 5e+20, "900 K": 1e+21}, "seebeck_coefficient_at_that_power_factor_microvolt_per_K": {"300 K": 132, "600 K": 150, "900 K": 145}, "gap_of_these_bands_eV": 1.3}, "ground_state": {"method": "r²SCAN+rVV10", "program": "dft", "energy_above_hull_meV_per_atom": 0, "magnetic_order": "none"}, "notes_on_the_results": {"notes": ["The bands are r²SCAN's, corrected by a fit to HSE06's own levels at 72 k-points. Near the edges the fit misses a point that is left out of it by about 5 meV, on average.", "The bands have a gap of 1.30 eV, against a gap of 0.86 eV in r²SCAN with spin–orbit coupling.", "Within 0.3 eV of their top, the valence bands have maxima at Γ (one valley).", "The sums count the calculated bands' states within 1.2 eV of the band edges, with BoltzTraP2's limit on the Fermi function's argument (fd._FD_XMAX) set to 60. For the second set, our script finds the mean squared velocity at each energy in bins of 0.005 meV, on up to eight randomly shifted k-meshes.", "BoltzTraP2 interpolated the bands from 498 k-points that symmetry leaves distinct, and misses further points near the edges by about 1 meV. As a check, the sums were repeated with those further points in the interpolation, with other random shifts. That changes the given tables of Seebeck coefficients and conductivities by 1% or less, with a coefficient's size taken as at least 86 μV/K and at most 500.", "The undoped crystal's own electrons and holes change the coefficient by 10 μV/K or more up to 10¹⁸ per cm³ at 900 K, and the second set's often at heavier doping and lower temperature too. Those values hang on the gap, and on giving electrons and holes the same relaxation time.", "The undoped values hang on the gap, and the coefficient above all on the assumption that electrons and holes have the same relaxation time. At 600 and 900 K they hold only for a perfect crystal, since a real one's defects can outnumber so few carriers. At 300 K so few carriers cross the gap that they aren't given.", "The highest power factor is sought among the dopings of 10¹⁷ to 10²¹ per cm³ that give the coefficient the carriers' own sign, and leave the Fermi level within 0.5 eV of the gap. At 900 K it is still rising at one of those limits.", "The remaining notes are on the crystal's structure and ground state.", "The crystal's relaxation began in space group C2/m with 3 atoms in the primitive cell, and ended within 0.03 Å of the higher symmetry of space group P-3m1.", "At its size, the gap in r²SCAN+rVV10 is typically 20 to 40% too narrow, by our tests, and can be under half the real one."]}, "run_times": {"this_property": ["r²SCAN single point, 2 runs (3 atoms): 4 s (240 k-points) and 8 s (864 k-points) on 4 vCPUs.", "r²SCAN single point with band energies, 3 runs (3 atoms, 450 k-points): from 4 s (bands at 47 k-points) to 7 s (bands at 232 k-points) on 4 vCPUs, summing to 15 s.", "r²SCAN+SOC single point with band energies, 5 runs (3 atoms, 384 k-points): from 10 s (bands at 24 k-points) to 14 s (bands at 157 k-points) on 4 vCPUs (AMD EPYC), summing to 58 s.", "r²SCAN+SOC single point with band energies (3 atoms, 384 k-points, bands at 292 k-points): 8 s on 16 vCPUs (AMD EPYC).", "Gaussian-process model of a hybrid's correction to the bands, 3 runs: 2 s each on 4 vCPUs (AMD EPYC), summing to 6 s.", "HSE06+SOC single point with band energies, 2 runs (3 atoms, 144 k-points, light settings): 25 s (bands at 28 k-points) and 31 s (bands at 20 k-points) on 16 vCPUs (AMD EPYC).", "BoltzTraP2, band interpolation and Boltzmann transport, 2 runs (3 atoms, 4 bands): 35 s (498 irreducible k-points) and 38 s (538 irreducible k-points) on 4 vCPUs (AMD EPYC).", "BoltzTraP2, band interpolation and search for valleys (3 atoms, 4 bands, 498 irreducible k-points): 11 s on 4 vCPUs (AMD EPYC).", "Together these used 29 vCPU-minutes."]}}